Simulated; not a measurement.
{"formula": "MgPd3B", "space_group": "Cc", "property": "plasma frequency and Fermi velocity", "method": {"name": "r²SCAN", "program": "The DFT code and BoltzTraP2 26.3.1", "known_error": "In our tests on 28 metals, its plasma frequencies missed the measured ones by 13% in the median and were mostly too high, most of all in the magnets Fe and FeSn, at 1.7 and 2.6 times the measured."}, "notes": ["BoltzTraP2 interpolated the bands from 1113 irreducible k-points. The sums over the Fermi surface are at 300 K, without spin–orbit coupling. The plasma frequency is Drude's, unscreened. All electrons are taken to have one mean free path λ, which isn't calculated. Correlations that make electrons heavier are left out."], "structure": {"cell": {"a": 9.617, "b": 5.708, "c": 5.578, "beta": 114.46}, "sites": [["Mg", "4a", 0, 0.2007, 0], ["Pd", "4a", 0.0223, 0.2999, 0.5269], ["Pd", "4a", 0.2444, 0.0561, 0.4054], ["Pd", "4a", 0.2627, 0.4271, 0.048], ["B", "4a", 0.2956, 0.2535, 0.7445]], "relaxed_in": "r²SCAN", "starting_structure": "a calculated one from the Open Quantum Materials Database"}, "values": {"plasma_frequency_eV": 4.06, "rms_fermi_velocity_1e5_m_per_s": 6.46, "resistivity_times_mean_free_path_1e-16_ohm_m2": 20.5, "lowest_plasma_frequency_eV": 3.51, "highest_plasma_frequency_eV": 4.77, "resistivity_times_mean_free_path_along_best_axis_1e-16_ohm_m2": 16.0, "resistivity_times_mean_free_path_along_worst_axis_1e-16_ohm_m2": 26.0}, "ground_state": {"method": "r²SCAN", "program": "dft", "energy_above_hull_meV_per_atom": 51, "magnetic_order": "none"}, "notes_on_the_results": {"notes": ["The plasma frequency is 4.77 eV at 22° from the normal to the ab plane, 3.80 along [10−1] and 3.51 along b, with a root mean square of 4.06. On their own k-mesh, these sums have 0.21 states per eV and atom at the Fermi level.", "The resistivity times λ is 16.0 × 10⁻¹⁶ Ω m² at 22° from the normal to the ab plane, 22.1 along [10−1] and 26.0 along b, with a harmonic mean of 20.5."]}, "run_times": {"this_property": ["r²SCAN single point with band energies, 5 runs (10 atoms, 336 k-points): from 8 s (bands at 165 k-points) to 33 s (bands at 1,113 k-points) on 16 vCPUs (AMD EPYC), summing to 1.9 min.", "BoltzTraP2, band interpolation and Boltzmann transport, 3 runs (10 atoms): from 7 s (5 bands, 418 irreducible k-points) to 11 s (5 bands, 1,113 irreducible k-points) on 4 vCPUs (AMD EPYC), summing to 27 s.", "Together these used 32 vCPU-minutes."]}}